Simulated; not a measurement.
{"series": "Ni adatoms on faces of Pt", "what_changes": "the face", "about": "These values are gathered from the members' own records, and the series may have further members that aren't given here. A pair of members is compared in the methods that have both. The methods disagree on it if two put it in opposite orders, each by more than any stated margin, and it's otherwise too close to tell if one is within that margin. Signs are counted likewise. A percentage is null where the mean size is within the margin. Agreement between methods doesn't show that they're right.", "quantities": [{"quantity": "barrier for hopping, in the easiest direction, in eV", "methods_and_checks": ["Plane-wave PAW in the DFT code. Sites and paths were searched on a learned potential that was corrected to each member's first method, and were converged in every semilocal one, while any hybrid's values are single points. A barrier for hopping is the highest saddle on the lowest route that was found from the adatom's lowest site to a copy of it, less that site's energy. On flat faces, mostly of metals, r²SCAN+rVV10's barriers have a median error of 26% against 87 measurements, which misses our mark of 20%."], "members": [{"member": "Pt(100)", "r²SCAN+rVV10": 0.973, "PBEsol": 1.062, "RPBE": 0.902}, {"member": "Pt(111)", "note": "Its own record lists a doubt.", "r²SCAN+rVV10": 0.247, "PBEsol": 0.251, "RPBE": 0.217}], "agreement": {"margin": 0.02, "all methods": {"on_each_member's_sign": {"agree": 2, "disagree": 0}, "on_each_pair's_order": {"agree": 1, "disagree": 0}}, "PBEsol against r²SCAN+rVV10": {"on_each_member's_sign": {"agree": 2, "disagree": 0}, "on_each_pair's_order": {"agree": 1, "disagree": 0}, "mean_difference": 0.0465, "mean_absolute_difference_as_percent_of_the_mean_size": 7.6, "mean_absolute_difference_in_changes_between_members_as_percent_of_their_mean_size": 11.7}, "RPBE against r²SCAN+rVV10": {"on_each_member's_sign": {"agree": 2, "disagree": 0}, "on_each_pair's_order": {"agree": 1, "disagree": 0}, "mean_difference": -0.0505, "mean_absolute_difference_as_percent_of_the_mean_size": 8.3, "mean_absolute_difference_in_changes_between_members_as_percent_of_their_mean_size": 5.6}}}, {"quantity": "adsorption energy, in eV", "methods_and_checks": ["Plane-wave PAW in the DFT code. Sites and paths were searched on a learned potential that was corrected to each member's first method, and were converged in every semilocal one, while any hybrid's values are single points. An adsorption energy is from the clean slab and the free atom, and is negative where the atom binds. Against 26 measured adsorption energies of metal atoms, nearly all on metals, r²SCAN+rVV10's median error is 26% (0.53 eV; always guessing the measured median gives 15%), and it binds too strongly in 21. That misses our mark of 10%."], "members": [{"member": "Pt(100)", "r²SCAN+rVV10": -4.885, "PBEsol": -5.201, "RPBE": -4.014}, {"member": "Pt(111)", "note": "Its own record lists a doubt.", "r²SCAN+rVV10": -4.183, "PBEsol": -4.393, "RPBE": -3.392}], "agreement": {"margin": 0.02, "all methods": {"on_each_member's_sign": {"agree": 2, "disagree": 0}, "on_each_pair's_order": {"agree": 1, "disagree": 0}}, "PBEsol against r²SCAN+rVV10": {"on_each_member's_sign": {"agree": 2, "disagree": 0}, "on_each_pair's_order": {"agree": 1, "disagree": 0}, "mean_difference": -0.263, "mean_absolute_difference_as_percent_of_the_mean_size": 5.8, "mean_absolute_difference_in_changes_between_members_as_percent_of_their_mean_size": 15.1}, "RPBE against r²SCAN+rVV10": {"on_each_member's_sign": {"agree": 2, "disagree": 0}, "on_each_pair's_order": {"agree": 1, "disagree": 0}, "mean_difference": 0.831, "mean_absolute_difference_as_percent_of_the_mean_size": 18.3, "mean_absolute_difference_in_changes_between_members_as_percent_of_their_mean_size": 11.4}}}]}